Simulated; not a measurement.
{"series": "Ions by the loss of X from SiHIX2, in the gas", "what_changes": "the ligand X", "about": "These values are gathered from the members' own records, and the series may have further members that aren't given here. A pair of members is compared in the methods that have both. The methods disagree on it if two put it in opposite orders, each by more than any stated margin, and it's otherwise too close to tell if one is within that margin. Signs are counted likewise. A percentage is null where the mean size is within the margin. Agreement between methods doesn't show that they're right.", "quantities": [{"quantity": "the threshold at 0 K of dissociative attachment, with the electron on what is lost, in eV", "methods_and_checks": ["A threshold is the least energy that an electron has to bring for the parts at rest, with no barrier or resonance calculated, and a negative one means that the step gives out energy. Single points in PySCF, in a triple-zeta basis with diffuse functions (quadruple zeta for CCSD(T)), on ωB97X-D3(BJ) structures, with a shared spin–orbit shift and, unless the value is vertical, zero-point energy. A member may never have been made. Each ion has the lowest form that any start reached. Other isomers weren't searched for, and may lie lower. Thresholds of attachment aren't checked against measurements."], "members": [{"member": "e⁻ + SiHF2I → SiHFI + F⁻ (X = F)", "ωB97M-V": 3.35, "PBE0-D3(BJ)": 3.17, "r²SCAN-D4": 3.21, "B2GP-PLYP-D3(BJ)": 3.25, "CCSD(T)": 3.37}, {"member": "e⁻ + SiHCl2I → SiHClI + Cl⁻ (X = Cl)", "ωB97M-V": 1.07, "PBE0-D3(BJ)": 0.96, "r²SCAN-D4": 0.9, "B2GP-PLYP-D3(BJ)": 1.01, "CCSD(T)": 1.06}, {"member": "e⁻ + SiHBr2I → SiHBrI + Br⁻ (X = Br)", "ωB97M-V": 0.57, "PBE0-D3(BJ)": 0.48, "r²SCAN-D4": 0.39, "B2GP-PLYP-D3(BJ)": 0.53, "CCSD(T)": 0.52}], "agreement": {"margin": 0.05, "all methods": {"on_each_member's_sign": {"agree": 3, "disagree": 0}, "on_each_pair's_order": {"agree": 3, "disagree": 0}}, "PBE0-D3(BJ) against ωB97M-V": {"on_each_member's_sign": {"agree": 3, "disagree": 0}, "on_each_pair's_order": {"agree": 3, "disagree": 0}, "mean_difference": -0.127, "mean_absolute_difference_as_percent_of_the_mean_size": 7.6, "mean_absolute_difference_in_changes_between_members_as_percent_of_their_mean_size": 3.2}, "r²SCAN-D4 against ωB97M-V": {"on_each_member's_sign": {"agree": 3, "disagree": 0}, "on_each_pair's_order": {"agree": 3, "disagree": 0}, "mean_difference": -0.163, "mean_absolute_difference_as_percent_of_the_mean_size": 9.8, "mean_absolute_difference_in_changes_between_members_as_percent_of_their_mean_size": 1.4}, "B2GP-PLYP-D3(BJ) against ωB97M-V": {"on_each_member's_sign": {"agree": 3, "disagree": 0}, "on_each_pair's_order": {"agree": 3, "disagree": 0}, "mean_difference": -0.0667, "mean_absolute_difference_as_percent_of_the_mean_size": 4.0, "mean_absolute_difference_in_changes_between_members_as_percent_of_their_mean_size": 2.2}, "CCSD(T) against ωB97M-V": {"on_each_member's_sign": {"agree": 3, "disagree": 0}, "on_each_pair's_order": {"agree": 3, "disagree": 0}, "mean_difference": -0.0133, "mean_absolute_difference_as_percent_of_the_mean_size": 1.6, "mean_absolute_difference_in_changes_between_members_as_percent_of_their_mean_size": 2.5}}}, {"quantity": "the threshold at 0 K of dissociative ionisation, in eV", "methods_and_checks": ["A threshold is the least energy that an electron has to bring for the parts at rest, with no barrier or resonance calculated, and a negative one means that the step gives out energy. Single points in PySCF, in a triple-zeta basis with diffuse functions (quadruple zeta for CCSD(T)), on ωB97X-D3(BJ) structures, with a shared spin–orbit shift and, unless the value is vertical, zero-point energy. A member may never have been made. Each ion has the lowest form that any start reached. Other isomers weren't searched for, and may lie lower. The check that follows covers only the members that are marked as within it. On 16 measured thresholds of dissociative ionisation (of halomethanes, three hydrides and three carbonyls), ωB97M-V is off by a mean of 0.25 eV (2.1%), which passes the limit of 3% that was set beforehand, as do its trends."], "members": [{"member": "e⁻ + SiHF2I → SiHFI⁺ + F + 2 e⁻ (X = F)", "ωB97M-V": 14.34, "PBE0-D3(BJ)": 14.22, "r²SCAN-D4": 14.36, "B2GP-PLYP-D3(BJ)": 14.28, "CCSD(T)": 14.4}, {"member": "e⁻ + SiHCl2I → SiHClI⁺ + Cl + 2 e⁻ (X = Cl)", "ωB97M-V": 12.15, "PBE0-D3(BJ)": 12.14, "r²SCAN-D4": 12.15, "B2GP-PLYP-D3(BJ)": 12.04, "CCSD(T)": 12.12}, {"member": "e⁻ + SiHBr2I → SiHBrI⁺ + Br + 2 e⁻ (X = Br)", "ωB97M-V": 11.23, "PBE0-D3(BJ)": 11.32, "r²SCAN-D4": 11.32, "B2GP-PLYP-D3(BJ)": 11.21, "CCSD(T)": 11.25}], "agreement": {"margin": 0.05, "all methods": {"on_each_member's_sign": {"agree": 3, "disagree": 0}, "on_each_pair's_order": {"agree": 3, "disagree": 0}}, "PBE0-D3(BJ) against ωB97M-V": {"on_each_member's_sign": {"agree": 3, "disagree": 0}, "on_each_pair's_order": {"agree": 3, "disagree": 0}, "mean_difference": -0.0133, "mean_absolute_difference_as_percent_of_the_mean_size": 0.6, "mean_absolute_difference_in_changes_between_members_as_percent_of_their_mean_size": 6.8}, "r²SCAN-D4 against ωB97M-V": {"on_each_member's_sign": {"agree": 3, "disagree": 0}, "on_each_pair's_order": {"agree": 3, "disagree": 0}, "mean_difference": 0.0367, "mean_absolute_difference_as_percent_of_the_mean_size": 0.3, "mean_absolute_difference_in_changes_between_members_as_percent_of_their_mean_size": 2.9}, "B2GP-PLYP-D3(BJ) against ωB97M-V": {"on_each_member's_sign": {"agree": 3, "disagree": 0}, "on_each_pair's_order": {"agree": 3, "disagree": 0}, "mean_difference": -0.0633, "mean_absolute_difference_as_percent_of_the_mean_size": 0.5, "mean_absolute_difference_in_changes_between_members_as_percent_of_their_mean_size": 2.9}, "CCSD(T) against ωB97M-V": {"on_each_member's_sign": {"agree": 3, "disagree": 0}, "on_each_pair's_order": {"agree": 3, "disagree": 0}, "mean_difference": 0.0167, "mean_absolute_difference_as_percent_of_the_mean_size": 0.3, "mean_absolute_difference_in_changes_between_members_as_percent_of_their_mean_size": 2.9}}}, {"quantity": "the threshold at 0 K of dissociative attachment, with the electron on what remains, in eV", "methods_and_checks": ["A threshold is the least energy that an electron has to bring for the parts at rest, with no barrier or resonance calculated, and a negative one means that the step gives out energy. Single points in PySCF, in a triple-zeta basis with diffuse functions (quadruple zeta for CCSD(T)), on ωB97X-D3(BJ) structures, with a shared spin–orbit shift and, unless the value is vertical, zero-point energy. A member may never have been made. Each ion has the lowest form that any start reached. Other isomers weren't searched for, and may lie lower. Thresholds of attachment aren't checked against measurements."], "members": [{"member": "e⁻ + SiHF2I → SiHFI⁻ + F (X = F)", "ωB97M-V": 4.2, "PBE0-D3(BJ)": 4.13, "r²SCAN-D4": 4.32, "B2GP-PLYP-D3(BJ)": 4.32, "CCSD(T)": 4.33}, {"member": "e⁻ + SiHCl2I → SiHClI⁻ + Cl (X = Cl)", "ωB97M-V": 1.98, "PBE0-D3(BJ)": 2.01, "r²SCAN-D4": 2.08, "B2GP-PLYP-D3(BJ)": 2.02, "CCSD(T)": 1.99}, {"member": "e⁻ + SiHBr2I → SiHBrI⁻ + Br (X = Br)", "ωB97M-V": 1.03, "PBE0-D3(BJ)": 1.18, "r²SCAN-D4": 1.24, "B2GP-PLYP-D3(BJ)": 1.17, "CCSD(T)": 1.09}], "agreement": {"margin": 0.05, "all methods": {"on_each_member's_sign": {"agree": 3, "disagree": 0}, "on_each_pair's_order": {"agree": 3, "disagree": 0}}, "PBE0-D3(BJ) against ωB97M-V": {"on_each_member's_sign": {"agree": 3, "disagree": 0}, "on_each_pair's_order": {"agree": 3, "disagree": 0}, "mean_difference": 0.0367, "mean_absolute_difference_as_percent_of_the_mean_size": 3.5, "mean_absolute_difference_in_changes_between_members_as_percent_of_their_mean_size": 6.9}, "r²SCAN-D4 against ωB97M-V": {"on_each_member's_sign": {"agree": 3, "disagree": 0}, "on_each_pair's_order": {"agree": 3, "disagree": 0}, "mean_difference": 0.143, "mean_absolute_difference_as_percent_of_the_mean_size": 6.0, "mean_absolute_difference_in_changes_between_members_as_percent_of_their_mean_size": 3.5}, "B2GP-PLYP-D3(BJ) against ωB97M-V": {"on_each_member's_sign": {"agree": 3, "disagree": 0}, "on_each_pair's_order": {"agree": 3, "disagree": 0}, "mean_difference": 0.1, "mean_absolute_difference_as_percent_of_the_mean_size": 4.2, "mean_absolute_difference_in_changes_between_members_as_percent_of_their_mean_size": 3.2}, "CCSD(T) against ωB97M-V": {"on_each_member's_sign": {"agree": 3, "disagree": 0}, "on_each_pair's_order": {"agree": 3, "disagree": 0}, "mean_difference": 0.0667, "mean_absolute_difference_as_percent_of_the_mean_size": 2.8, "mean_absolute_difference_in_changes_between_members_as_percent_of_their_mean_size": 3.8}}}]}